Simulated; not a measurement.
{"formula": "MgIn4Bi3", "space_group": "P-1", "property": "plasma frequency and Fermi velocity", "method": {"name": "r²SCAN+rVV10", "program": "The DFT code and BoltzTraP2 26.3.1", "known_error": "In our tests on 28 metals, its plasma frequencies missed the measured ones by 13% in the median and were mostly too high, most of all in the magnets Fe and FeSn, at 1.7 and 2.6 times the measured."}, "notes": ["BoltzTraP2 interpolated the bands from 5464 irreducible k-points. The sums over the Fermi surface are at 300 K, without spin–orbit coupling. The plasma frequency is Drude's, unscreened. All electrons are taken to have one mean free path λ, which isn't calculated. Correlations that make electrons heavier are left out."], "caution": "The crystal's structure or ground state is in some doubt; see the notes after the results.", "values": {"plasma_frequency_eV": 4.18, "rms_fermi_velocity_1e5_m_per_s": 7.39, "resistivity_times_mean_free_path_1e-16_ohm_m2": 22.3, "lowest_plasma_frequency_eV": 2.93, "highest_plasma_frequency_eV": 5.62, "resistivity_times_mean_free_path_along_best_axis_1e-16_ohm_m2": 13.6, "resistivity_times_mean_free_path_along_worst_axis_1e-16_ohm_m2": 38.0}, "structure": {"cell": {"a": 6.1, "b": 7.137, "c": 11.609, "alpha": 91.35, "beta": 89.63, "gamma": 114.28}, "sites": [["Mg", "2i", 0.0286, 0.0097, 0.2539], ["In", "2i", -0.0139, 0.4452, 0.2019], ["In", "2i", 0.3915, 0.301, 0.9353], ["In", "2i", 0.4589, 0.9922, 0.7484], ["In", "2i", 0.3327, 0.1923, 0.5254], ["Bi", "2i", 0.1318, 0.736, 0.4287], ["Bi", "2i", 0.1644, 0.8204, 0.0422], ["Bi", "2i", 0.5335, 0.5835, 0.7125]], "relaxed_in": "r²SCAN+rVV10", "starting_structure": "a calculated one from the Alexandria database"}, "ground_state": {"method": "r²SCAN+rVV10", "program": "dft", "energy_above_hull_meV_per_atom": 64, "magnetic_order": "none"}, "notes_on_the_results": {"notes": ["The plasma frequency is 5.62 eV along a, 3.52 at 30° from [01−1] and 2.93 at 12° from [011], with a root mean square of 4.18. On their own k-mesh, these sums have 0.35 states per eV and atom at the Fermi level.", "The resistivity times λ is 13.6 × 10⁻¹⁶ Ω m² along a, 29.0 at 29° from the normal to the ac plane and 38.0 at 11° from [011], with a harmonic mean of 22.3.", "The remaining notes are on the crystal's structure and ground state.", "The crystal's relaxation moved far from the starting structure."]}, "run_times": {"this_property": ["r²SCAN+rVV10 single point with band energies, 13 runs (16 atoms, 120 k-points): from 28 s (bands at 86 k-points) to 2.2 min (bands at 1,366 k-points) on 16 vCPUs, summing to 17 min.", "BoltzTraP2, band interpolation and Boltzmann transport, 4 runs (16 atoms): from 3 s (8 bands, 86 irreducible k-points) to 17 s (9 bands, 1,892 irreducible k-points) on 4 vCPUs (AMD EPYC), summing to 30 s.", "BoltzTraP2, band interpolation and Boltzmann transport (16 atoms, 9 bands, 5,464 irreducible k-points): 81 s on 32 vCPUs (AMD EPYC).", "Together these used 5.3 vCPU-hours."]}}